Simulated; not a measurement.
{"formula": "Zr2Mo2C3", "space_group": "C2/m", "property": "optical response and colour of a metal", "method": {"name": "r²SCAN", "program": "dft", "known_error": "In our tests on 21 metals, its reflectance near 633 nm missed the measured one by 4 percentage points in the median, but by 19 to 28 in copper, TiN and AuAl₂, and in an earlier test by 38 in VN."}, "notes": ["The spectrum is that of independent particles, without local fields or spin–orbit coupling. The free electrons' damping isn't calculated, but taken as 0.1 eV. The transitions between bands are smeared by 0.1 eV, and their lifetimes, which would smooth peaks and dips, are left out.", "A reflectance is a flat surface's at normal incidence, and the colour is that of its mirror reflection in daylight. They and ε are means over polarisations. The film is free-standing and has that mean ε, and the sunlight is AM1.5G. The sphere is far smaller than the wavelength, and a value for a range is a mean over photon energy.", "The lowest plasmon is taken as the first energy at which ε₁ rises through zero with an ε₂ under 2, or under 5 if that zero is sharp. The strongest peak of energy loss can lie far higher. Over 8 eV ε₁ often grazes zero, so the plasmon can be many eV wide, and another zero could have counted. Its energy hasn't been tested against measurement."], "values": {"unscreened_plasma_energy_of_free_electrons_eV": 4.01, "least_unscreened_plasma_energy_over_polarisations_eV": 3.61, "polarisation_of_plasmon_and_onset": "in the direction in which the crystal conducts best", "lowest_plasmon_eV": 21.35, "interband_onset_eV": null, "reflectance_percent": {"450 nm": 46, "550 nm": 52, "633 nm": 51, "650 nm": 51}, "permittivity_at_633_nm": {"ε1": 9.0, "ε2": 20}, "interband_ε2": {"0.5 eV": 56, "0.75 eV": 32, "1 eV": 24, "1.25 eV": 21, "1.5 eV": 19, "2 eV": 21, "3 eV": 15, "5 eV": 12}, "colour_CIELAB": {"L*": 77, "a*": -1, "b*": 5, "C*": 5}, "sunlight_absorbed_by_an_opaque_piece_percent": 47, "daylight_through_a_10_nm_film_percent": 22, "width_of_hyperbolic_range_eV": 0.0, "absorption_of_a_small_sphere_in_water_um2_per_um3": {"400 to 700 nm": 13, "700 to 1350 nm": 5.5}, "mean_interband_ε2_from_800_to_2500_nm": 28}, "structure": {"cell": {"a": 11.017, "b": 3.204, "c": 5.488, "beta": 108.15}, "sites": [["Zr", "4i", 0.385, 0, 0.1559], ["Mo", "4i", 0.1489, 0, 0.3413], ["C", "2a", 0, 0, 0], ["C", "4i", 0.2472, 0, 0.748]], "relaxed_in": "r²SCAN", "starting_structure": "a calculated one from the Open Quantum Materials Database"}, "ground_state": {"method": "r²SCAN", "program": "dft", "energy_above_hull_meV_per_atom": 6, "magnetic_order": "none"}, "notes_on_the_results": {"notes": ["The free electrons' plasma energy is 4.01 eV (4.4 at 48° from a, 4.0 along b and 3.6 at 30° from c). The plasmon is given for light polarised in the direction in which the crystal conducts best. That polarisation's ε₁ first rises through zero at 2.39 eV, but with an ε₂ of 14 that is too damped to count as a plasmon. The lowest zero that is sharp, or has little loss, is the plasmon at 21.35 eV.", "Up to 8 eV, the mean ε₂ of the transitions between bands has a local peak of 22 at 2.1 eV. For light polarised in the direction in which the crystal conducts best, the ε₂ of the transitions between bands is already over 1 at 0.3 eV, the lowest energy that is looked at, so no onset is given. A clear window, in which it stays under 1 just above the plasmon, is looked for only where the plasmon lies under 5 eV.", "At 633 nm, by axis, ε is −2.8 + 19i at 38° from a, 12 + 18i at 20° from c and 18 + 23i along b. Depending on the polarisation, the reflectance runs from 47 to 56%, a contrast of 9 points.", "The absorption of a small sphere of it in water has no strong, clear peak between 0.5 and 5 eV, but rises to 41 μm² per μm³ by 5 eV. The sphere's plasmon needs ε₁ near −3.5 and a small ε₂.", "From 0.80 eV to 2.46 eV, ε₁ is negative for one polarisation and positive for another, and that is the widest of several such stretches. But to count as hyperbolic it has to be larger in size than ε₂ in both, and no such range is 0.05 eV wide. Within that stretch it comes nearest at 1.04 eV, where ε is −16 + 38i at 42° from a and 7.2 + 17i at 24° from c."]}, "run_times": {"this_property": ["r²SCAN single point with independent-particle optics (7 atoms, 640 k-points, 50 empty bands): 25 min on 4 vCPUs (AMD EPYC)."]}}